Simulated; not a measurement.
{"formula": "YBi2InO6", "space_group": "P2_1/c", "property": "relaxed structure and formation energy", "method": {"name": "r²SCAN", "program": "dft", "known_error": "On oxides and halides in our tests, it missed measured formation enthalpies by 0.07 eV per atom and volumes by 1% on average. Its competing phases and elements may have used any of our builds. Put on one zero, their energies agreed within 0.13 meV per atom in nine of ten, but about one magnetic run in fifty ended in another state."}, "notes": ["A learned potential took the relaxation's first steps, and DFT finished it. No distortion of lower symmetry was looked for, except any that an order of spins or orbitals brings, so the crystal may be unstable against one.", "The values with spin–orbit coupling rest on a further run, with no atom moved. All the others leave it out. In our tests on four compounds of Pb, formation energies lay 0.12 eV per atom below measured enthalpies on average without the coupling, and 0.03 below with it.", "The hull is built from a list of measured and predicted phases of these elements, in the same method. Most of those were relaxed by a learned potential and then loosely by DFT, which in a few left the potential's cell as it was.", "In our tests the cohesive energies of 22 transition metals missed by 0.4 eV per atom on average, and a compound carries its elements' errors in proportion.", "Without spin–orbit coupling, which lowers free atoms of Tl, Pb, Bi and Po, the cohesive energy is too high.", "A label such as O1 counts that element's sites, in the structure's order.", "Our list of phases has no other structure of this formula, so none was compared.", "With spin–orbit coupling a gap in r²SCAN is usually too narrow, so it needn't be nearer the real one than the gap without."], "values": {"formation_energy_eV_per_atom": -2.033, "energy_above_hull_meV_per_atom": 57, "cohesive_energy_eV_per_atom": 4.85, "band_gap_eV": 3.35, "gap_is_direct": false, "least_direct_gap_eV": 3.38, "density_g_per_cm3": 8.29, "volume_Å3_per_atom": 14.37, "magnetic_order": "none", "formation_energy_with_spin_orbit_eV_per_atom": -1.943, "band_gap_with_spin_orbit_eV": 2.96, "least_direct_gap_with_spin_orbit_eV": 2.99, "dimensions_of_bonding": 3, "is_polar": false, "nearest_neighbours_Å": {"Bi–O": 2.17, "In–O": 2.19, "Y–O": 2.26}, "neighbours": {"Y": "6 O (2 at 2.26, 2 at 2.28 and 2 at 2.29 Å) [YO₆ octahedron, angles 86 to 94°]", "Bi": "8 O (3 at 2.17 to 2.23 and 5 at 2.70 to 2.97 Å) [BiO₃ trigonal pyramid]", "In": "6 O (2 at 2.19, 2 at 2.20 and 2 at 2.21 Å) [InO₆ octahedron]", "O1": "1 In at 2.21 Å, 3 Bi (1 at 2.22, 1 at 2.88 and 1 at 2.97 Å) and 1 Y at 2.26 Å", "O2": "1 In at 2.20 Å, 3 Bi (1 at 2.23, 1 at 2.93 and 1 at 2.95 Å) and 1 Y at 2.29 Å", "O3": "2 Bi at 2.17 and 2.70 Å, 1 In at 2.19 Å and 1 Y at 2.28 Å"}, "shortest_distances_of_other_pairs_Å": {"Bi–In": 3.45, "Y–Bi": 3.46}, "lowest_mixture_of_other_formulas": [{"formula": "Y3Bi5O12", "space_group": "I-43m", "share_of_atoms": 0.667, "formation_energy_eV_per_atom": -2.28, "structure_is_by_analogy": true}, {"formula": "In2O3", "space_group": "Ia-3", "share_of_atoms": 0.25, "formation_energy_eV_per_atom": -1.851, "structure_is_from": "the Materials Project"}, {"formula": "Bi2O3", "space_group": "P2_1/c", "share_of_atoms": 0.083, "formation_energy_eV_per_atom": -1.284, "structure_is_from": "the Materials Project"}], "energy_above_that_mixture_meV_per_atom": 57}, "structure": {"cell": {"a": 5.666, "b": 6.14, "c": 10.007, "beta": 124.36}, "sites": [["Y", "2a", 0, 0, 0], ["Bi", "4e", 0.2351, 0.0351, 0.7475], ["In", "2d", 0.5, 0, 0.5], ["O", "4e", 0.1117, 0.1774, 0.4399], ["O", "4e", 0.2729, 0.6872, 0.4354], ["O", "4e", 0.3957, 0.0491, 0.2554]], "relaxed_in": "r²SCAN", "before_relaxation": {"source": "a calculated one from the Alexandria database", "space_group": "P2_1/c", "cell": {"a": 5.742, "b": 6.176, "c": 10.128, "beta": 124.49}, "sites": [["Y", "2a", 0, 0, 0], ["Bi", "4e", 0.2358, 0.0388, 0.7472], ["In", "2d", 0.5, 0, 0.5], ["O", "4e", 0.1136, 0.1784, 0.4397], ["O", "4e", 0.2677, 0.687, 0.4343], ["O", "4e", 0.3938, 0.0539, 0.255]]}}, "notes_on_the_results": {"notes": ["Through its 6 O, Y shares faces with 2 Bi, edges with 4 Bi, and corners with 2 Bi and 6 In. Through its 8 O, Bi shares faces with 1 Y and 1 In, edges with 2 Y, 4 Bi and 2 In, and corners with 1 Y, 6 Bi and 1 In. Through its 6 O, In shares faces with 2 Bi, edges with 4 Bi, and corners with 6 Y and 2 Bi.", "The formation energy is relative to hcp Y (ferromagnetic in r²SCAN, unlike the real metal; the moments lower that metal by about 40 meV per Y atom), rhombohedral Bi, tetragonal In and O₂ molecules.", "No moments survive from a start with parallel spins.", "The band gap is indirect, from the zone-boundary point k = (0.5, 0, 0) to Γ. The least direct gap lies at Γ. Here k is in the reciprocal axes of the conventional cell.", "Without spin–orbit coupling, a wide gap in r²SCAN of an oxide of Bi is typically within about 10% of the measured edge of absorption."]}, "run_times": {"relaxation_and_ground_state": ["The learned potential PET-MAD, first guess at the structure, which DFT may not use (20 atoms): 20 s on 4 vCPUs (AMD EPYC).", "r²SCAN single point, 2 runs (20 atoms): 11 s (24 k-points) and 22 s (36 k-points, spin-polarised) on 4 vCPUs (AMD EPYC).", "r²SCAN single point (20 atoms, 140 k-points): 8 s on 16 vCPUs (AMD EPYC).", "r²SCAN relaxation (20 atoms, 36 k-points, 8 steps): 13 s on 16 vCPUs (AMD EPYC).", "r²SCAN single point with band energies, 2 runs (20 atoms, 36 k-points): 8 s (bands at 32 k-points) and 15 s (bands at 97 k-points) on 16 vCPUs (AMD EPYC).", "r²SCAN single point with band energies (20 atoms, 36 k-points, bands at 10 k-points): 14 s on 4 vCPUs (AMD EPYC).", "r²SCAN+SOC single point with band energies, 2 runs (20 atoms, 24 k-points): 16 s (bands at 13 k-points) and 20 s (with a search for the band edges over many further k-points) on 16 vCPUs (AMD EPYC).", "Together these used 26 vCPU-minutes."]}}